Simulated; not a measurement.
{"formula": "Hf2ON2", "space_group": "I4/mmm", "property": "elastic stiffness", "method": {"name": "r²SCAN, from the stresses under strains of about 1% with the atoms relaxed, at 0 K", "program": "dft", "known_error": "In our tests of r²SCAN on semiconductors and insulators without moments, the bulk modulus was typically 6% from the measured one (167 crystals), and the shear modulus 4%, mostly too high (57)."}, "notes": ["The constants are the independent ones, in Voigt's notation, with x along a and y in the plane of a and b.", "The first three moduli are a polycrystal's, as Hill's means of Reuss's and Voigt's bounds, and they give the sound speeds and the Debye temperature. The hydrostatic bulk modulus is a single crystal's, in the limit of zero pressure. The minimum conductivity is Cahill's estimate of what vibrations alone would carry in the same solid fully disordered, at high temperature, and isn't the crystal's.", "An elastically stable crystal can still have unstable vibrations.", "The values leave out spin–orbit coupling.", "The remaining notes are on the crystal's structure and ground state.", "The gap in r²SCAN is typically 20 to 30% too narrow, by our tests."], "caution": "Some of these results are doubtful; see the notes after them.", "values": {"bulk_modulus_GPa": 168, "shear_modulus_GPa": 45.5, "young_modulus_GPa": 125, "poisson_ratio": 0.38, "elastically_stable": true, "elastic_constants_GPa": {"C11": 209, "C12": 146, "C13": 132, "C33": 278, "C44": 22.5, "C66": 140}, "density_g_per_cm3": 7.7, "hydrostatic_bulk_modulus_GPa": 167, "bulk_modulus_bounds_GPa": [167, 168], "shear_modulus_bounds_GPa": [34.8, 56.2], "universal_anisotropy_index": 3.1, "bulk_over_shear_modulus": 3.69, "young_moduli_along_x_y_z_GPa": [99.1, 99.1, 181], "linear_compressibilities_along_x_y_z_per_TPa": [2.28, 2.28, 1.44], "longitudinal_sound_speed_km_per_s": 5.44, "transverse_sound_speed_km_per_s": 2.43, "mean_sound_speed_km_per_s": 2.74, "debye_temperature_K": 316, "minimum_lattice_thermal_conductivity_W_per_m_K": 0.86}, "structure": {"cell": {"a": 3.991, "c": 10.852}, "sites": [["Hf", "4e", 0, 0, 0.179], ["O", "2a", 0, 0, 0], ["N", "4d", 0, 0.5, 0.25]], "relaxed_in": "r²SCAN", "starting_structure": "a calculated one from the Open Quantum Materials Database"}, "ground_state": {"method": "r²SCAN", "program": "dft", "energy_above_hull_meV_per_atom": 46, "magnetic_order": "none"}, "notes_on_the_results": {"notes": ["The crystal is so anisotropic that its polycrystal's shear modulus, and what follows from that, is only a rough guide.", "The remaining notes are on the crystal's structure and ground state.", "The crystal's relaxation began in space group C2/m with 5 atoms in the primitive cell, and ended within 0.03 Å of the higher symmetry of space group I4/mmm.", "The crystal lies 46 meV per atom above another structure of this formula, one from the Materials Project in space group P1."]}, "run_times": {"this_property": ["r²SCAN relaxation in a fixed cell for the elastic constants, 5 runs (5 atoms, 200 k-points): from 6 s (1 step) to 36 s (4 steps) on 4 vCPUs (AMD EPYC), summing to 1.9 min."]}}